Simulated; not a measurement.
{"formula": "AlN", "space_group": "P6_3mc", "property": "a dopant's or impurity's charge states, levels and formation energy", "of": {"defect": "V on Al's site"}, "series": ["Guests on Al's site in AlN (P6_3mc)", "V on Al's site in different crystals"], "results": {"r²SCAN": {"method": {"name": "r²SCAN supercell at one k-point, searched from several starting structures in PBEsol, corrected for its size, and set against HSE06's band edges, with the energies of the states that are stable or nearly so from a larger supercell of 156 atoms", "program": "VASP 6.6.1 for the supercells and the alignment of the band edges, and our DFT code for the host's permittivities, gap in HSE06 and competing phases, with our own scripts for the search, the relaxations and the size correction", "known_error": "As it's run here, against 45 measured levels of 3d metals on a site (19 in Si or Ge), this method was 0.21 eV off on average, or 17% of the gap (101% at worst), and mostly too high, where guessing mid-gap is 24% off. Any that it didn't find in the gap (8) count as at its edge. That missed our pass mark, since it often mistook the change from one guest to another. As it's run here, 30 levels of 3d metals were 0.19 eV from measured ones on average, or 22% of their mean depth, and mostly too high. Any that it didn't find in the gap (1) count as at its edge. The tests of the method as it's run here weren't blind: the calculation, and our rules for which values count, were refined after results on those cases had been seen, though nothing was fitted to them. With earlier builds and no larger supercell, a blind test passed our mark on 28 levels of Ti to Cu, nearly all in tetrahedral semiconductors, whose depths were 0.18 eV from measured ones on average (21% of the mean depth), though both in gaps of over 3.5 eV were 0.8 eV too high. Formation energies were checked only for 8 interstitial 3d metals in Si, and were 0.43 eV (16%) from measured ones on average, and mostly too low.", "formation_energies": "They are VASP's, all lowered by 0.13 eV, which is our DFT code's difference from it on single points at a charge of 0, each with its own elements. That is because VASP's PAW files here are lighter."}, "values": {"host_band_gap_in_HSE06_eV": 5.6, "stable_charges": [2, 1, 0, -1], "transition_levels": [{"charges": "+2/+1", "above_valence_band_eV": 1.76, "below_conduction_band_eV": 3.84}, {"charges": "+1/0", "above_valence_band_eV": 2.61, "below_conduction_band_eV": 2.99}, {"charges": "0/-1", "above_valence_band_eV": 4.8, "below_conduction_band_eV": 0.8}], "formation_energy_with_fermi_level_at_valence_band_top_eV": {"+2": -2.84, "+1": -1.08, "0": 1.53, "-1": 6.32, "-2": 12.09, "-3": 18.45}, "formation_energy_with_fermi_level_in_mid_gap_eV": 1.53, "growth_for_these_energies": {"favours_the_defect": "most", "chemical_potentials_from_elements_at_0_K_eV": {"V": -0.57, "Al": -1.12}, "in_equilibrium_with": ["solid VN from the Materials Project"]}, "unpaired_electrons": {"+2": 0, "+1": 1, "0": 2, "-1": 3}, "capture_of_a_carrier": {"charge_before": 1, "captures": "electron", "zero_phonon_line_eV": 2.99, "relaxation_energy_eV": 0.75, "mean_phonon_energy_meV": 92, "huang_rhys_factor": 8.2, "classical_barrier_to_nonradiative_capture_eV": 1.66, "emission_peak_if_radiative_eV": 2.24, "emission_width_at_300_K_eV": 0.64}}, "bader_charges": {"method": "Bader's partition of r²SCAN's density in our DFT code, on VASP's structures and spins, in units of e. They are usually much smaller than formal charges.", "by_the_cell's_charge": {"+2": {"guest": 2.04, "atom_that_it_replaces": 2.5, "nearest_neighbours": [{"element": "N", "count": 4, "mean_charge": -2.02, "in_the_perfect_crystal": -2.5}]}, "+1": {"guest": 1.89, "atom_that_it_replaces": 2.5, "nearest_neighbours": [{"element": "N", "count": 4, "mean_charge": -2.17, "in_the_perfect_crystal": -2.5}]}, "0": {"guest": 1.67, "atom_that_it_replaces": 2.5, "nearest_neighbours": [{"element": "N", "count": 4, "mean_charge": -2.3, "in_the_perfect_crystal": -2.5}]}, "−1": {"guest": 1.36, "atom_that_it_replaces": 2.5, "nearest_neighbours": [{"element": "N", "count": 4, "mean_charge": -2.4, "in_the_perfect_crystal": -2.5}]}}}, "second_code": {"method": "Our DFT code repeated the stable states in r²SCAN as single points on VASP's structures and spins, with its own PAW files and its own energies of the elements. It then searched each for a lower electronic state, with the spin free and the atoms held. The structures, the band edges, any change in a larger supercell and any hydrogen-like estimate are taken from the first calculation, so those aren't checked.", "levels_above_valence_band": {"(+2/+1)": {"VASP_eV": 1.76, "dft_eV": 1.8, "difference_as_percent_of_the_gap": 0.7}, "(+1/0)": {"VASP_eV": 2.61, "dft_eV": 2.65, "difference_as_percent_of_the_gap": 0.6}, "(0/−1)": {"VASP_eV": 4.8, "dft_eV": 4.82, "difference_as_percent_of_the_gap": 0.4}}, "formation_energy_from_the_elements_in_mid_gap": {"VASP_eV": 2.2, "dft_eV": 2.07, "difference_as_percent": -5.8}, "search_by_charge": {"+2": "It found no state more than 0.05 eV lower.", "+1": "It found no state more than 0.05 eV lower.", "0": "It found no state more than 0.05 eV lower.", "−1": "It found no state more than 0.05 eV lower."}}, "g0w0": {"method": "Our DFT code ran G₀W₀ from r²SCAN, without spin–orbit coupling, on the host's own cell, with a k-mesh of 5×5×3, and on the defect's closed shells, with the supercell's 64 sites and one k-point. A closed shell's quasiparticle gives the level with the atoms held, and our own code corrects that for the cell's size, taking its charge as a point. VASP's energy of the relaxation that follows is added where an electron leaves, and subtracted where one arrives. A level that takes several electrons at once is the mean of its steps. These levels weren't converged in the cell's size or checked against measurements, and a d or f level can depend strongly on the functional from which G₀W₀ starts.", "host's_gap_eV": 6.4, "levels": {"(+2/+1)": {"r²SCAN's_level_as_percent_of_HSE06's_gap": 31, "G₀W₀'s_level_above_its_valence_band_eV": 1.91, "as_percent_of_its_gap": 30, "steps": [{"from_charge": 2, "to_charge": 1, "G₀W₀'s_level_with_the_atoms_held_eV": 2.62, "r²SCAN's_relaxation_energy_eV": 0.74, "change_in_a_larger_supercell_eV": 0.03}]}}}}, "HSE06": {"method": {"name": "HSE06 supercell at one k-point, with the atoms relaxed from where r²SCAN left them after a search in PBEsol, and corrected for its size, with r²SCAN's changes of energy in a larger supercell of 156 atoms", "program": "Our DFT code, after the semilocal runs in VASP 6.6.1, with our own scripts for the search, the relaxations and the size correction", "known_error": "As it's run here, against 45 measured levels of 3d metals on a site (19 in Si or Ge), this method was 0.18 eV off on average, or 16% of the gap (101% at worst), where guessing mid-gap is 24% off. Any that it didn't find in the gap (7) count as at its edge. That missed our pass mark, since it often mistook the change from one guest to another. As it's run here, 30 levels of 3d metals were 0.18 eV from measured ones on average, or 21% of their mean depth. Any that it didn't find in the gap (5) count as at its edge. The tests of the method as it's run here weren't blind: the calculation, and our rules for which values count, were refined after results on those cases had been seen, though nothing was fitted to them."}, "values": {"host_band_gap_eV": 5.6, "stable_charges": [2, 1, 0, -1], "transition_levels": [{"charges": "+2/+1", "above_valence_band_eV": 1.32, "below_conduction_band_eV": 4.27}, {"charges": "+1/0", "above_valence_band_eV": 2.32, "below_conduction_band_eV": 3.28}, {"charges": "0/-1", "above_valence_band_eV": 4.65, "below_conduction_band_eV": 0.95}], "capture_of_a_carrier": {"charge_before": 1, "captures": "electron", "zero_phonon_line_eV": 3.28, "relaxation_energy_eV": 0.85, "mean_phonon_energy_meV": 96, "huang_rhys_factor": 8.8, "classical_barrier_to_nonradiative_capture_eV": 1.75, "emission_peak_if_radiative_eV": 2.43, "emission_width_at_300_K_eV": 0.69}}}, "DD-RSH-CAM": {"method": {"name": "DD-RSH-CAM supercell at one k-point, with the atoms relaxed from where r²SCAN left them after a search in PBEsol, and corrected for its size, with r²SCAN's changes of energy in a larger supercell of 156 atoms", "program": "Our DFT code, after the semilocal runs in VASP 6.6.1, with our own scripts for the search, the relaxations and the size correction", "known_error": "As it's run here, against 42 measured levels of 3d metals on a site (19 in Si or Ge), this method was 0.23 eV off on average, or 19% of the gap (89% at worst), where guessing mid-gap is 24% off. Any that it didn't find in the gap (7) count as at its edge. That missed our pass mark, since it often mistook the change from one guest to another. It gave no value for 3 more. As it's run here, 27 levels of 3d metals were 0.44 eV from measured ones on average, or 51% of their mean depth. We count that as a miss. Any that it didn't find in the gap (7) count as at its edge. It gave no value for 3 more, which may be the harder ones. The tests of the method as it's run here weren't blind: the calculation, and our rules for which values count, were refined after results on those cases had been seen, though nothing was fitted to them."}, "values": {"host_band_gap_eV": 6.4, "stable_charges": [2, 1, 0, -1], "transition_levels": [{"charges": "+2/+1", "above_valence_band_eV": 1.38, "below_conduction_band_eV": 5.02}, {"charges": "+1/0", "above_valence_band_eV": 2.38, "below_conduction_band_eV": 4.01}, {"charges": "0/-1", "above_valence_band_eV": 5.21, "below_conduction_band_eV": 1.19}], "capture_of_a_carrier": {"charge_before": 1, "captures": "electron", "zero_phonon_line_eV": 4.01, "relaxation_energy_eV": 0.95, "mean_phonon_energy_meV": 97, "huang_rhys_factor": 9.7, "classical_barrier_to_nonradiative_capture_eV": 2.47, "emission_peak_if_radiative_eV": 3.06, "emission_width_at_300_K_eV": 0.73}}}}, "agreement": "The functionals r²SCAN, HSE06 and DD-RSH-CAM agree that this defect can turn positive (a donor level) or negative (an acceptor level), and that it is stable at a charge of +2, +1, 0 and −1. A level counts here however deep it is, and needn't dope the crystal. Of the levels that can be compared, (+1/0) differs most: r²SCAN, HSE06 and DD-RSH-CAM put it 47%, 41% and 37% of the way up their gaps, and differ by 10% of the gap. These results aren't independent: the hybrids start from r²SCAN's structures and spins, or from each other's, and try no other charge, and r²SCAN takes HSE06's band edges.", "formation_energy_from_the_elements_in_mid_gap": {"about": "The guest comes from its element at 0 K, and any atom that it replaces returns to its own, so no compound limits their chemical potentials. The Fermi level is in the middle of HSE06's gap, and each method has its own lowest charge there. The elements have r²SCAN's structures and magnetic orders in each method, but for weak moments and moves worth under 0.05 eV, and any change that r²SCAN found in a larger supercell is added in each. Unless it's noted otherwise, the r²SCAN and rev-vdW-DF2 values are VASP's, shifted by our DFT code's difference from it on single points in r²SCAN. The HSE06 value comes from the same code and supercells as its levels, with no dispersion forces. The rev-vdW-DF2 value comes from single points in VASP on r²SCAN's structures and spins, at each charge within 0.5 eV of the lowest in r²SCAN. HSE06's and rev-vdW-DF2's formation energies haven't been checked against measurements. The charge in mid-gap is 0 in r²SCAN, 0 in HSE06, +1 in rev-vdW-DF2. HSE06's value rests on elemental V, and a hybrid is poorly suited to a metal with partly filled d bands.", "r²SCAN": {"program": "VASP, shifted towards our DFT code", "charge": 0, "energy_eV": 2.07}, "HSE06": {"program": "our DFT code", "charge": 0, "energy_eV": 1.31, "by_charge_with_fermi_level_at_valence_band_top_eV": {"+2": -2.33, "+1": -1.01, "0": 1.31, "−1": 5.96}}, "rev-vdW-DF2": {"program": "VASP, shifted towards our DFT code", "charge": 1, "energy_eV": 2.54}, "agreement": {"on_the_sign": "they agree", "spread_eV": 1.23, "spread_as_percent_of_the_mean_size": 62}}, "explaining_quantities": {"about": "These are for the first supercell, and the charges that came out stable, except those whose energy is only an estimate. Each functional relaxes from the last one's structure, and stops once it's predicted to gain under 8 meV more (16 in r²SCAN, after its first step), so distances may be a few hundredths of an Å off its own minimum, or still the last one's. One k-point can split bonds that should be equal, by as much as 6% for a soft centre in a narrow gap, and so a splitting of that size doesn't show a real distortion. A guest's move off its site may be false too. Orbitals are Kohn–Sham ones at the supercell's one k-point, which misses the band edges, and count from that functional's own valence-band top with no correction for the cell's charge, so they aren't transition levels. The nearest atoms needn't all be bonded.", "host_band_edges_on_r²SCAN's_structure_with_the_mean_potentials_aligned": {"r²SCAN": {"valence_band_top_eV": 0.0, "conduction_band_bottom_eV": 4.91}, "HSE06": {"valence_band_top_eV": -0.65, "conduction_band_bottom_eV": 4.95}}, "host_static_permittivity_in_r²SCAN_principal_values": [7.8, 7.8, 9.2], "r²SCAN": {"moments_and_shares": "within VASP's atomic spheres", "nearest_atoms_of_the_replaced_atom_Å": {"N": [1.89, 1.89, 1.89, 1.9]}, "by_charge": {"+2": {"no_atom_moved_in_this_functional": true, "nearest_atoms_Å": {"N": [1.82, 1.82, 1.82, 1.83]}, "guest_off_its_site_Å": 0.02, "largest_move_of_a_host_atom_Å": 0.09, "the_cell's_moment_μB": 0, "highest_filled_orbital": {"eV": -0.3, "percent_on_the_guest": 1}, "lowest_empty_orbital": {"eV": 2.02, "percent_on_the_guest": 83}}, "+1": {"nearest_atoms_Å": {"N": [1.89, 1.89, 1.91, 1.92]}, "guest_off_its_site_Å": 0.05, "largest_move_of_a_host_atom_Å": 0.06, "the_cell's_moment_μB": 1, "moment_on_the_guest_μB": 0.96, "highest_filled_orbital": {"eV": 1.63, "percent_on_the_guest": 82}, "lowest_empty_orbital": {"eV": 2.21, "percent_on_the_guest": 84}}, "0": {"nearest_atoms_Å": {"N": [1.97, 1.97, 1.98, 2.02]}, "guest_off_its_site_Å": 0.06, "largest_move_of_a_host_atom_Å": 0.11, "the_cell's_moment_μB": 2, "moment_on_the_guest_μB": 1.8, "highest_filled_orbital": {"eV": 2.2, "percent_on_the_guest": 86}, "lowest_empty_orbital": {"eV": 4.12, "percent_on_the_guest": 81}}, "-1": {"nearest_atoms_Å": {"N": [2.05, 2.05, 2.08, 2.11]}, "guest_off_its_site_Å": 0.08, "largest_move_of_a_host_atom_Å": 0.21, "the_cell's_moment_μB": 3, "moment_on_the_guest_μB": 2.37, "highest_filled_orbital": {"eV": 3.75, "percent_on_the_guest": 80}, "lowest_empty_orbital": {"eV": 4.79, "percent_on_the_guest": 82}}}}, "HSE06": {"moments_and_shares": "Hirshfeld's and Voronoi's, in our DFT code", "nearest_atoms_of_the_replaced_atom_Å": {"N": [1.89, 1.89, 1.89, 1.9]}, "by_charge": {"+2": {"nearest_atoms_Å": {"N": [1.81, 1.81, 1.81, 1.81]}, "guest_off_its_site_Å": 0.01, "largest_move_of_a_host_atom_Å": 0.11, "the_cell's_moment_μB": 0, "highest_filled_orbital": {"eV": -0.31, "percent_on_the_guest": 0}, "lowest_empty_orbital": {"eV": 3.27, "percent_on_the_guest": 68}}, "+1": {"nearest_atoms_Å": {"N": [1.86, 1.87, 1.88, 1.9]}, "guest_off_its_site_Å": 0.05, "largest_move_of_a_host_atom_Å": 0.04, "the_cell's_moment_μB": 1, "moment_on_the_guest_μB": 0.91, "highest_filled_orbital": {"eV": 0.89, "percent_on_the_guest": 60}, "lowest_empty_orbital": {"eV": 3.65, "percent_on_the_guest": 72}}, "0": {"nearest_atoms_Å": {"N": [1.95, 1.95, 1.96, 2.0]}, "guest_off_its_site_Å": 0.06, "largest_move_of_a_host_atom_Å": 0.09, "the_cell's_moment_μB": 2, "moment_on_the_guest_μB": 1.75, "highest_filled_orbital": {"eV": 1.57, "percent_on_the_guest": 69}, "lowest_empty_orbital": {"eV": 5.3, "percent_on_the_guest": 55}}, "-1": {"nearest_atoms_Å": {"N": [2.04, 2.05, 2.07, 2.1]}, "guest_off_its_site_Å": 0.07, "largest_move_of_a_host_atom_Å": 0.19, "the_cell's_moment_μB": 3, "moment_on_the_guest_μB": 2.42, "highest_filled_orbital": {"eV": 3.65, "percent_on_the_guest": 62}, "lowest_empty_orbital": {"eV": 5.92, "percent_on_the_guest": 52}}}}, "DD-RSH-CAM": {"moments_and_shares": "Hirshfeld's and Voronoi's, in our DFT code", "nearest_atoms_of_the_replaced_atom_Å": {"N": [1.89, 1.89, 1.89, 1.9]}, "by_charge": {"+2": {"nearest_atoms_Å": {"N": [1.8, 1.8, 1.8, 1.8]}, "guest_off_its_site_Å": 0.01, "largest_move_of_a_host_atom_Å": 0.11, "the_cell's_moment_μB": 0, "highest_filled_orbital": {"eV": -0.33, "percent_on_the_guest": 0}, "lowest_empty_orbital": {"eV": 4.61, "percent_on_the_guest": 67}}, "+1": {"nearest_atoms_Å": {"N": [1.86, 1.87, 1.88, 1.9]}, "guest_off_its_site_Å": 0.05, "largest_move_of_a_host_atom_Å": 0.04, "the_cell's_moment_μB": 1, "moment_on_the_guest_μB": 0.95, "highest_filled_orbital": {"eV": 0.0, "percent_on_the_guest": 34}, "lowest_empty_orbital": {"eV": 5.0, "percent_on_the_guest": 70}}, "0": {"nearest_atoms_Å": {"N": [1.96, 1.96, 1.96, 2.0]}, "guest_off_its_site_Å": 0.05, "largest_move_of_a_host_atom_Å": 0.09, "the_cell's_moment_μB": 2, "moment_on_the_guest_μB": 1.79, "highest_filled_orbital": {"eV": 0.51, "percent_on_the_guest": 52}, "lowest_empty_orbital": {"eV": 6.62, "percent_on_the_guest": 50}}, "-1": {"nearest_atoms_Å": {"N": [2.06, 2.07, 2.08, 2.12]}, "guest_off_its_site_Å": 0.07, "largest_move_of_a_host_atom_Å": 0.2, "the_cell's_moment_μB": 3, "moment_on_the_guest_μB": 2.52, "highest_filled_orbital": {"eV": 3.26, "percent_on_the_guest": 62}, "lowest_empty_orbital": {"eV": 7.37, "percent_on_the_guest": 40}}}}}, "structure": {"host": {"relaxed_in": "r²SCAN", "relaxed_by": "our DFT code", "cell": {"a": 3.107, "c": 4.979}, "sites": [["Al", "2b", "1/3", "2/3", 0], ["N", "2b", "1/3", "2/3", 0.3816]], "starting_structure": "a measured one from the Crystallography Open Database"}, "defect_in_r²SCAN": {"supercell_vectors_Å": [[7.768, 2.691, -4.979], [-1.554, 8.072, -4.979], [7.768, 2.691, 4.979]], "the_16_nearest_atoms_from_the_guest_by_charge_Å": {"+2": [["N", 1.51, -0.87, -0.55], ["N", -1.5, -0.87, -0.55], ["N", 0.0, 1.74, -0.55], ["N", 0.0, 0.0, 1.83], ["N", 0.0, 0.0, -3.06], ["Al", 1.55, -0.9, -2.52], ["Al", -1.55, -0.9, -2.52], ["Al", 0.0, 1.8, -2.53], ["Al", 0.0, 1.85, 2.52], ["Al", -1.6, -0.92, 2.52], ["Al", 1.6, -0.92, 2.52], ["Al", -3.14, 0.03, 0.04], ["Al", -1.6, 2.71, 0.04], ["Al", 1.55, -2.74, 0.04], ["Al", 3.15, 0.03, 0.04], ["Al", -1.55, -2.74, 0.04]], "+1": [["N", -1.6, -0.86, -0.53], ["N", 1.6, -0.86, -0.53], ["N", 0.0, 1.82, -0.58], ["N", 0.0, 0.0, 1.92], ["N", 0.0, 0.02, -3.02], ["Al", -1.56, -0.88, -2.47], ["Al", 1.56, -0.88, -2.47], ["Al", 0.0, 1.83, -2.5], ["Al", 1.56, -2.7, 0.05], ["Al", -1.56, -2.7, 0.05], ["Al", 0.0, 1.83, 2.53], ["Al", 1.58, -0.9, 2.55], ["Al", -1.58, -0.9, 2.55], ["Al", -1.57, 2.73, 0.05], ["Al", 1.57, 2.73, 0.05], ["Al", 3.16, 0.05, 0.07]], "0": [["N", -1.64, -0.95, -0.56], ["N", 0.0, 1.89, -0.56], ["N", 1.64, -0.95, -0.56], ["N", 0.0, 0.0, 2.02], ["N", 0.0, 0.0, -2.98], ["Al", -1.58, -0.91, -2.45], ["Al", 0.0, 1.82, -2.45], ["Al", 1.58, -0.91, -2.45], ["Al", -1.56, -0.9, 2.56], ["Al", 0.0, 1.8, 2.56], ["Al", 1.56, -0.9, 2.56], ["Al", 1.57, 2.71, 0.06], ["Al", -1.57, -2.71, 0.06], ["Al", 3.13, 0.0, 0.06], ["Al", 1.57, -2.71, 0.06], ["Al", -1.57, 2.72, 0.06]], "-1": [["N", -1.67, -1.03, -0.59], ["N", 0.06, 1.97, -0.59], ["N", 1.74, -1.0, -0.56], ["N", 0.05, -0.03, 2.11], ["N", 0.04, -0.02, -2.98], ["Al", -1.54, -0.94, -2.44], ["Al", 0.04, 1.81, -2.44], ["Al", -1.51, 2.66, 0.07], ["Al", -3.06, -0.02, 0.07], ["Al", 1.62, -0.93, -2.43], ["Al", -1.5, -0.91, 2.56], ["Al", 0.04, 1.76, 2.56], ["Al", -1.53, -2.74, 0.07], ["Al", 1.61, 2.69, 0.07], ["Al", 1.6, -0.92, 2.57], ["Al", 1.62, -2.73, 0.07]]}}}, "notes": {"on all the methods": ["Charges from +2 to −4 were calculated, in a supercell of 64 atoms whose images lie 9.6 Å apart. There, at one mean-value k-point, away from Γ, VASP relaxed 58 defect structures with PBEsol, and then, with r²SCAN, the best at each charge that the defect held. A relaxation stops, often at its first step in the second functional, once it is predicted to gain under 4 meV more in the first or 8 meV in the second (16 after its first step), and that gain is counted. One that runs out of steps may have up to 50 meV left. The size correction (after Kumagai and Oba) uses a static permittivity of 7.8 to 9.2 by axis. Of the structures in PBEsol, 20 began from random distortions, at charges of +2, +1, 0, −1 and −2. Where PBEsol left other forms near the best there, the lowest few were relaxed in r²SCAN too. Last, one in PBEsol began from the best structure of a nearby charge. That stage found no clearly lower state that is counted.", "Only the nearest neighbours are listed, so longer bonds may be left out.", "Every value leaves out spin–orbit coupling, which in r²SCAN hardly changes the host's gap.", "The host was relaxed with its symmetry kept. On a coarser k-mesh that both codes took, VASP's gap with the supercell's PAW files differs from our DFT code's in HSE06 by −0.013 eV (−0.2%), and in DD-RSH-CAM by −0.056 eV (−0.9%). The conduction-band bottom is set by our DFT code's gap, so depths below it from VASP's cells would change by as much against VASP's own.", "DD-RSH-CAM's share of exact exchange comes from the electronic permittivity in r²SCAN, and wasn't made self-consistent. Fitted to the screening in the random-phase approximation on r²SCAN's bands, its inverse range is 1.43 Å⁻¹.", "The search can still miss a lower structure. In 91 settled defects of a random sample, twelve further random starting structures at each charge that they held lowered the least energy at some Fermi level by over 0.1 eV in 11, in r²SCAN's first supercell. The median of those falls was 0.4 eV (17% of the gap), and the largest 1.9 eV. Counting unstable charges too, 27 of 424 states fell by over 0.1 eV. This record's values include no such further random structures.", "To scale any error here, 0.1 eV is 1.8% of this crystal's gap in HSE06. The tests and other runs of ours that the methods' notes cite mostly used earlier builds of the programs."], "on r²SCAN": ["Aligned by the mean electrostatic potential, HSE06's valence-band top lies 0.65 eV below r²SCAN's, and its conduction-band bottom 0.04 eV above r²SCAN's, whose gap is 4.91 eV with the supercell's settings. Unless it is said below, a deep level stays put while those edges move, so its depth changes by that edge's shift.", "With r²SCAN, VASP also relaxed the states that are stable or nearly so in a larger supercell, of 156 atoms whose images lie 12.3 Å apart, and corrected them likewise. That changed their energies by −0.05 eV at +2, −0.02 eV at +1, +0.02 eV at 0, −0.01 eV at −1 and −0.02 eV at −2. The results include those changes, while the structures and the relaxation that follows a capture are the first cell's. Any other charge takes the change of the nearest one that was repeated. Counting from the valence-band top, the first cell alone gave (+2/+1) at 1.73 eV; (+1/0) at 2.57 eV; (0/−1) at 4.82 eV.", "At a charge of +2, it has 4 N at 1.82 Å, where Al had 4 N at 1.89 Å. At a charge of +1, with one unpaired electron and 93% of the atoms' spin on one V, it has 4 N at 1.89 to 1.92 Å, where Al had 4 N at 1.89 Å. At a charge of 0, with two unpaired electrons and 97% of the atoms' spin on one V, it has 4 N at 1.97 to 2.02 Å, where Al had 4 N at 1.89 Å. At a charge of −1, with three unpaired electrons and 96% of the atoms' spin on one V, it has 4 N at 2.05 to 2.11 Å, where Al had 4 N at 1.89 Å.", "At a charge of +1 the defect can capture an electron from the conduction-band bottom, which frees 2.99 eV. The atoms then move, by 0.9 amu^½ Å in mass-weighted distance, and give 0.75 eV to phonons, so the emission peaks at 2.24 eV. Of that relaxation, 0.25 eV is the correction for the cell's size, mostly for the ions' polarisation beyond it. The motion and its forces are only those within the cell. By the forces that set off that motion, the phonons' mean energy is 92 meV, and so the Huang–Rhys factor is 8.2. That makes the band 0.62 eV wide at half its height in the cold, and 0.64 eV at 300 K. The two states' parabolas cross 1.7 eV up, which is the classical barrier to capture without light. Any error in HSE06's gap passes into these energies. Stiff modes rule the phonons' mean energy, so the Huang–Rhys factor is a lower bound. This isn't the light of a transition within V's own d or f shells, which wasn't calculated. In our tests of an earlier version of this method in GaN, emission peaks were 0.15 to 0.9 eV too low, or 4 to 26% of its gap.", "Where V has a partly filled d or f shell, its levels are less sure, since r²SCAN misplaces such a shell.", "With the Fermi level at the valence-band top, the formation energy is 26.22 eV at a charge of −4. By these runs that charge is never stable, and in a larger cell the defect may not keep it.", "N₂ is taken as no richer than at 1000 K and 1 bar, and all else is at 0 K. With the Fermi level less than 1.42 eV above the valence-band top its energy is below zero, so it would form until it had pushed the Fermi level back.", "The size correction reaches 2.4 eV in the first supercell, so the energy at a charge of −3 is less sure. HSE06 often makes so wide a gap too narrow, by a few tenths of an eV or, in the widest, by over 2 eV, so levels may lie further from one edge or both than is given, and one just inside the true gap may be missed. The edges' error also passes into the formation energies of charged states, and of those with a shallow or localised carrier.", "The chemical potentials rest on energies at 0 K in r²SCAN, by our DFT code, of the elements, the host and any competing phases, each relaxed within its symmetry and searched for lower magnetic states in small cells. Those phases were picked from lists of known and predicted crystals by earlier calculations and learned potentials' estimates, so one may have been missed. Unmeasured cells that seem to be only the host with a little of the guest weren't counted.", "The formation energy depends only on the difference between the two chemical potentials, and other pairs may give the same."], "on HSE06": ["Our DFT code then relaxed the perfect cell and seven of the defect's structures in HSE06, on the same lattice. The perfect cell's atoms hardly moved. The valence-band top and the gap of 5.60 eV are HSE06's by our DFT code for the crystal's own cell, whose atoms were relaxed likewise, but on a k-mesh and with its symmetry kept. That hardly changed the gap.", "At each structure's end our DFT code searched for a lower electronic state, with the net spin free. The atoms were held in that search, so it can miss a state that is lower only once they have moved. For the states that count it found none more than 0.03 eV lower.", "With r²SCAN, VASP also relaxed the states that are stable or nearly so in a larger supercell, of 156 atoms whose images lie 12.3 Å apart, and corrected them likewise. That changed their energies by −0.05 eV at +2, −0.02 eV at +1, +0.02 eV at 0, −0.01 eV at −1 and −0.02 eV at −2. HSE06 wasn't run in that cell, and its energies at those charges are given the same changes. Any other charge takes the change of the nearest one that was repeated.", "As the Fermi level rises through the gap, the defect's charge goes from +2 to +1, then 0, then −1. (+2/+1) lies 1.32 eV above the valence-band top and 4.27 eV below the conduction-band bottom. (+1/0) lies 2.32 eV above the valence-band top and 3.28 eV below the conduction-band bottom. (0/−1) lies 4.65 eV above the valence-band top and 0.95 eV below the conduction-band bottom.", "Counting from the valence-band top, the study from r²SCAN's energies, in the same gap, has (+2/+1) at 1.76 eV; (+1/0) at 2.61 eV; (0/−1) at 4.80 eV.", "At a charge of +2, it has 4 N at 1.81 Å, where Al had 4 N at 1.89 Å. At a charge of +1, with one unpaired electron and 91% of the atoms' spin on one V, it has 4 N at 1.86 to 1.90 Å, where Al had 4 N at 1.89 Å. At a charge of 0, with two unpaired electrons and 88% of the atoms' spin on one V, it has 4 N at 1.95 to 2.00 Å, where Al had 4 N at 1.89 Å. At a charge of −1, with three unpaired electrons and 81% of the atoms' spin on one V, it has 4 N at 2.04 to 2.10 Å, where Al had 4 N at 1.89 Å.", "The defect's own relaxation in HSE06 gained 0.02 eV at +2, 0.04 eV at +1, 0.01 eV at 0, 0.01 eV at −1, 0.01 eV at −2, 0.02 eV at −3 and 0.03 eV at −4.", "At a charge of +1 the defect can capture an electron from the conduction-band bottom, which frees 3.28 eV. The atoms then move, by 0.9 amu^½ Å in mass-weighted distance, and give 0.85 eV to phonons, so the emission peaks at 2.43 eV. Of that relaxation, 0.26 eV is the correction for the cell's size, mostly for the ions' polarisation beyond it. The motion and its forces are only those within the cell. By the forces that set off that motion, the phonons' mean energy is 96 meV, and so the Huang–Rhys factor is 8.8. That makes the band 0.67 eV wide at half its height in the cold, and 0.69 eV at 300 K. The two states' parabolas cross 1.8 eV up, which is the classical barrier to capture without light. Any error in HSE06's gap passes into these energies. Stiff modes rule the phonons' mean energy, so the Huang–Rhys factor is a lower bound. This isn't the light of a transition within V's own d or f shells, which wasn't calculated. This hybrid's light, as it's calculated here, wasn't checked against measurement.", "Where V has a partly filled d or f shell, its levels are less sure, since its starting structures and spins come from semilocal functionals, and a hybrid too can misplace such a shell.", "HSE06 often makes so wide a gap too narrow, by a few tenths of an eV or, in the widest, by over 2 eV, so levels may lie further from one edge or both than is given, and one just inside the true gap may be missed."], "on DD-RSH-CAM": ["Our DFT code then relaxed the perfect cell and seven of the defect's structures in DD-RSH-CAM, on the same lattice. The perfect cell's atoms hardly moved. The valence-band top and the gap of 6.40 eV are DD-RSH-CAM's by our DFT code for the crystal's own cell, whose atoms were relaxed likewise, but on a k-mesh and with its symmetry kept. That hardly changed the gap. DD-RSH-CAM's share of exact exchange falls from 100% at short range to 24% at long range, which is the inverse of the crystal's electronic permittivity, and is half way between at 0.3 Å.", "At each structure's end our DFT code searched for a lower electronic state, with the net spin free. The atoms were held in that search, so it can miss a state that is lower only once they have moved. For the states that count it found none more than 0.03 eV lower.", "With r²SCAN, VASP also relaxed the states that are stable or nearly so in a larger supercell, of 156 atoms whose images lie 12.3 Å apart, and corrected them likewise. That changed their energies by −0.05 eV at +2, −0.02 eV at +1, +0.02 eV at 0, −0.01 eV at −1 and −0.02 eV at −2. DD-RSH-CAM wasn't run in that cell, and its energies at those charges are given the same changes. Any other charge takes the change of the nearest one that was repeated.", "As the Fermi level rises through the gap, the defect's charge goes from +2 to +1, then 0, then −1. (+2/+1) lies 1.38 eV above the valence-band top and 5.02 eV below the conduction-band bottom. (+1/0) lies 2.38 eV above the valence-band top and 4.01 eV below the conduction-band bottom. (0/−1) lies 5.21 eV above the valence-band top and 1.19 eV below the conduction-band bottom.", "Counting from the valence-band top, the study from r²SCAN's energies, in HSE06's gap of 5.6 eV, has (+2/+1) at 1.76 eV; (+1/0) at 2.61 eV; (0/−1) at 4.80 eV. That puts (+2/+1) 3.84 eV, (+1/0) 2.99 eV and (0/−1) 0.80 eV below HSE06's conduction-band bottom.", "At a charge of +2, it has 4 N at 1.80 Å, where Al had 4 N at 1.89 Å. At a charge of +1, with one unpaired electron and 93% of the atoms' spin on one V, it has 4 N at 1.86 to 1.90 Å, where Al had 4 N at 1.89 Å. At a charge of 0, with two unpaired electrons and 90% of the atoms' spin on one V, it has 4 N at 1.96 to 2.00 Å, where Al had 4 N at 1.89 Å. At a charge of −1, with three unpaired electrons and 84% of the atoms' spin on one V, it has 4 N at 2.06 to 2.12 Å, where Al had 4 N at 1.89 Å.", "The defect's own relaxation in DD-RSH-CAM gained 0.04 eV at +2, 0.05 eV at +1, 0.01 eV at 0, 0.03 eV at −1, 0.04 eV at −2, 0.04 eV at −3 and 0.67 eV at −4.", "At a charge of +1 the defect can capture an electron from the conduction-band bottom, which frees 4.01 eV. The atoms then move, by 0.9 amu^½ Å in mass-weighted distance, and give 0.95 eV to phonons, so the emission peaks at 3.06 eV. Of that relaxation, 0.26 eV is the correction for the cell's size, mostly for the ions' polarisation beyond it. The motion and its forces are only those within the cell. By the forces that set off that motion, the phonons' mean energy is 97 meV, and so the Huang–Rhys factor is 9.7. That makes the band 0.72 eV wide at half its height in the cold, and 0.73 eV at 300 K. The two states' parabolas cross 2.5 eV up, which is the classical barrier to capture without light. Any error in DD-RSH-CAM's gap passes into these energies. Stiff modes rule the phonons' mean energy, so the Huang–Rhys factor is a lower bound. This isn't the light of a transition within V's own d or f shells, which wasn't calculated. This hybrid's light, as it's calculated here, wasn't checked against measurement.", "Where V has a partly filled d or f shell, its levels are less sure, since its starting structures and spins come from semilocal functionals, and a hybrid too can misplace such a shell."]}, "run_times": ["HSE06 single point, with a search for lower states, in our DFT code (64 atoms): 76 s on 8 vCPUs (AMD EPYC).", "HSE06 relaxation, with a search for lower states, in our DFT code, 8 runs (64 atoms): 37 to 953 s each on 8 vCPUs (AMD EPYC, Intel Xeon).", "HSE06 band edges of the host in our DFT code, 2 runs (4 atoms): 5 to 7 s each on 16 vCPUs (AMD EPYC, Intel Xeon).", "HSE06 relaxation of the host's own cell in our DFT code (4 atoms): 16 s on 8 vCPUs (Intel Xeon).", "DD-RSH-CAM single point, with a search for lower states, in our DFT code (64 atoms): 127 s on 8 vCPUs (AMD EPYC).", "DD-RSH-CAM relaxation, with a search for lower states, in our DFT code, 8 runs (64 atoms): 60 to 1,933 s each on 8 vCPUs (AMD EPYC, Intel Xeon).", "DD-RSH-CAM band edges of the host in our DFT code (4 atoms): 6 s on 16 vCPUs (AMD EPYC).", "DD-RSH-CAM relaxation of the host's own cell in our DFT code (4 atoms): 20 s on 8 vCPUs (Intel Xeon).", "DD-RSH-CAM relaxation, with a search for lower states, in our DFT code (64 atoms): 11 s on one H200.", "HSE06 single point, with a search for lower states, in our DFT code (64 atoms): 10 s on one H200.", "DD-RSH-CAM single point, with a search for lower states, in our DFT code (64 atoms): 21 s on one H200.", "HSE06 single point of a reference in our DFT code, 2 runs (1 atoms): 12 to 29 s each on 8 vCPUs (AMD EPYC).", "r²SCAN single point, with a search for lower states, in our DFT code, 5 runs (64 atoms): 27 to 50 s each on 8 vCPUs (AMD EPYC).", "r²SCAN single point of a reference in our DFT code, 2 runs (1 atoms): 3 to 5 s each on 8 vCPUs (AMD EPYC, Intel Xeon).", "G₀W₀ of the host in our DFT code (4 atoms): 4 s on 16 vCPUs (AMD EPYC).", "G₀W₀ of a doped supercell in our DFT code (64 atoms): 21 s on 16 vCPUs (AMD EPYC)."]}